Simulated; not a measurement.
{"formula": "C10H6N8", "space_group": "P2_1/c", "property": "refractive index and optical absorption", "method": {"name": "r²SCAN+rVV10 by independent particles, moved to HSE06's gap, without excitons, local fields, phonons or spin–orbit coupling", "program": "dft", "known_error": "In our tests on three crystals of molecules or rare-gas atoms the refractive index was 6 to 9% too high, partly because their relaxed cells are denser than the measured ones."}, "notes": ["Local fields, which are strong in a molecule or a molecular ion, would lower the index most along its bonds, and can halve the birefringence.", "The onsets rest on HSE06's gap, which is too narrow in such crystals, and leave out excitons, which lower a real edge and so take back much of that error, or reverse it. In our two tests, that gap lay 0.3 and 0.4 eV above the measured edge of absorption.", "Coordinates of k are in the reciprocal axes of the conventional cell."], "caution": "The crystal's structure or ground state is in some doubt; see the notes after the results.", "structure": {"cell": {"a": 12.845, "b": 5.433, "c": 6.732, "beta": 91.53}, "sites": [["C", "4e", 0.0938, 0.0049, 0.0665], ["C", "4e", 0.2025, 0.0063, 0.141], ["C", "4e", 0.2655, 0.7017, 0.6193], ["C", "4e", 0.3382, 0.2076, 0.2891], ["C", "4e", 0.4018, 0.0037, 0.2629], ["H", "4e", 0.2334, 0.6298, 0.057], ["H", "4e", 0.3685, 0.1256, 0.8578], ["H", "4e", 0.4833, 0.0088, 0.3105], ["N", "4e", 0.0295, 0.1812, 0.1292], ["N", "4e", 0.0665, 0.6755, 0.4396], ["N", "4e", 0.2389, 0.2107, 0.2282], ["N", "4e", 0.3652, 0.7023, 0.6785]], "relaxed_in": "r²SCAN+rVV10", "starting_structure": "a measured one from the Crystallography Open Database"}, "values": {"refractive_index_at_long_wavelengths": 1.89, "electronic_permittivity": 3.57, "refractive_index_at_589_nm": 1.96, "refractive_index_at_589_nm_by_polarisation": {"at 18° from c": 1.63, "along b": 1.92, "at 20° from a": 2.29}, "birefringence_at_long_wavelengths": 0.574, "birefringence_at_589_nm": 0.654, "abbe_number": 14, "onset_of_direct_absorption_at_1_per_μm_eV": 3.06, "onset_above_band_gap_eV": 0.27, "onset_of_direct_absorption_at_10_per_μm_eV": 4.17, "direct_absorption_at_589_nm_per_μm": 0, "efficiency_of_an_ideal_solar_cell_0.5_μm_thick_by_direct_absorption_percent": 4.4}, "ground_state": {"method": "r²SCAN+rVV10", "program": "dft", "energy_above_hull_meV_per_atom": 371, "magnetic_order": "none"}, "notes_on_the_results": {"notes": ["Every transition is moved up by 1.36 eV, which makes the least direct gap 2.81 eV, as in HSE06. That is also its band gap, to within 0.02 eV.", "The transition across r²SCAN+rVV10's least direct gap, at the zone-boundary point k = (0.5, 0, 0), is forbidden or nearly so: its Kane energy 2|p|²/m is under 0.01 eV. The first transition at that point whose mean Kane energy is 1 eV or more lies 1.60 eV higher.", "Some polarisation reaches 1 per μm at 2.86 eV, and at 3.77 eV all of them do, a spread of 0.92 eV. The first polarisation lies at 39° from c and the last at 34° from c, 5° apart. In between, the strongest absorption falls back to 0.51 per μm, at 3.66 eV.", "Up to 10 eV, the mean ε₂, smoothed by 0.1 eV, has 5 peaks, of which the lowest in energy and the most prominent are 0.42 at 3.3 eV, 6.9 at 4.7 eV, 3.4 at 6.1 eV and 5.9 at 7.6 eV.", "Sunlight (AM1.5G) offers 3.1 mA/cm² above the band gap of 2.79 eV, of which a film 500 nm thick on a mirror, with no reflection at its front, absorbs 1.9. With only the radiative loss of a perfect absorber with that gap, a film's efficiency would be 4.4%.", "The remaining notes are on the crystal's structure and ground state.", "In our tests on crystals of molecules, so narrow a gap in r²SCAN+rVV10 was typically 25 to 40% narrower than HSE06's, which may itself be too narrow."]}, "run_times": {"this_property": ["HSE06 single point with band energies (48 atoms, 32 k-points, bands at 5 k-points): 41 s on 32 vCPUs (Intel Xeon).", "r²SCAN+rVV10 single point with independent-particle optics (48 atoms, 50 k-points, 201 bands, k·p interpolation between the k-points): 49 s on 16 vCPUs (Intel Xeon).", "r²SCAN+rVV10 single point with independent-particle optics (48 atoms, 50 k-points, 1 k-point for the optics, 58 empty bands): 22 s on 16 vCPUs (Intel Xeon).", "Together these used 41 vCPU-minutes."]}}